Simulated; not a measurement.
{"formula": "SrMnSbF", "space_group": "P4/nmm", "property": "core-level shift in X-ray photoemission", "of": {"line": "Mn 2p", "reference": "ferromagnetic MnP, in space group 62"}, "method": {"name": "r²SCAN without spin–orbit coupling, with a core electron taken out of one atom in a supercell of 64 atoms, and the valence electrons relaxed (ΔSCF). Our own script subtracts the reference crystal's result", "program": "VASP 6.6.1, with our DFT code and pydefect 0.10.1 for a charged supercell's images", "known_error": "Our only tests on magnets were ten lines of Fe, Co, Ni, NiO, Co₃Sn₂S₂, CuBi₂O₄ and VN (to which r²SCAN gives moments), of which divalent Cu's lay 1.5 eV below the measured one, and the others from 0.7 below to 0.4 above, while in ionic oxides without moments most lines were about 1 eV too high."}, "notes": ["The hole leaves the supercell charged. The screening part includes a correction of +0.25 eV for its periodic images, with the electrons' permittivity of 5.4 to 8.8 that our DFT code gives in PBEsol+U.", "Counted from the valence band's top, as the known error's measurements of such crystals are too, a shift tells as much of that top as of the atom's charge. Counted from the Fermi level, as most spectra are, the line would lie higher by up to that top's real distance from the conduction band. The top is r²SCAN's, whose error differs between kinds of state, so a small shift between two crystals with unlike tops may be the functional's.", "If the valence band's top is mainly of the p states of Sb, spin–orbit coupling would raise it, and the shift with it, by tenths of an eV.", "A positive shift is a higher binding energy than the reference's. The initial-state part is from the level's depth in the ground state, and the screening part is positive where the hole is screened less well than in the reference. Satellites, vibrations and surfaces are left out.", "The level's depth is from the crystal's own cell, and the screening part from two runs of the supercell with the same settings, with the hole and without. There the hole's atom is a species of its own, and the others may have softer PAW files.", "The reference was calculated at its measured structure.", "The remaining notes are on the crystal's structure and ground state.", "r²SCAN can choose the wrong magnetic order, or give one to a crystal that really has none."], "caution": "Some of these results are doubtful; see the notes after them.", "values": {"binding_energy_from_the_valence_band_top_eV": 639.24, "binding_energy_shift_eV": 0.54, "initial_state_part_eV": -0.49, "screening_part_eV": 1.03, "counted_from": "the valence band's top", "reference_counted_from": "the Fermi level"}, "structure": {"origin_choice": 2, "cell": {"a": 4.319, "c": 9.483}, "sites": [["Sr", "2c", 0.25, 0.25, 0.3639], ["Mn", "2a", 0.75, 0.25, 0], ["Sb", "2c", 0.25, 0.25, 0.8222], ["F", "2b", 0.75, 0.25, 0.5]], "relaxed_in": "r²SCAN", "starting_structure": "a calculated one from the Materials Project"}, "ground_state": {"method": "r²SCAN", "program": "our DFT code", "energy_above_hull_meV_per_atom": 0, "magnetic_order": "antiferromagnetic"}, "notes_on_the_results": {"notes": ["The spins were started in the crystal's antiferromagnetic order. The calculated moment on Mn, if it is real, would split the line into a multiplet. That is left out, since the level is averaged over both spins, so a spectrum's tallest peak may lie elsewhere. The hole changes its atom's valence moment from 4.1 to 3.3 μB. A real line then has satellites, and this is the energy of its best screened part.", "In the reference, the hole changes its atom's moment from 1.9 to 0.3 μB, which is part of the screening there.", "The remaining notes are on the crystal's structure and ground state.", "Without a U, the gap in r²SCAN of a compound with moments on an open d shell can be several times too narrow."]}, "run_times": {"this_property": ["Our DFT code, PBEsol+U DFPT permittivity and Born charges with their ground state (8 atoms, 192 k-points, 1,176-point k-mesh for the field's response in a reduced basis, 2,048-point k-mesh for the sum of the electric susceptibility, spin-polarised): 1.9 min on 16 vCPUs (AMD EPYC).", "pydefect, image-charge correction: 3 s on 4 vCPUs (AMD EPYC).", "Its runs, timed or not, include those on its reference."]}}